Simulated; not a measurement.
{"material": "amorphous Dy₀.₈Hf₀.₂O₁.₆ on monolayer WSe₂", "family": "amorphous insulators on monolayer channels", "design": {"channel": "WSe2", "host": "Dy", "guest": "Hf", "share": 0.2, "nitrogen": 0}, "what": "one cell of amorphous Dy₀.₈Hf₀.₂O₁.₆", "formula": "Dy32Hf8O64", "method": "Quenched from the melt with the learned potential PET-MAD, which also gave the vibrations, and relaxed with its cell in r²SCAN (our DFT code). The gap with vibrations is from one snapshot, so its difference from the gap at rest is noisy. A gap is at Γ. It passes over one filled level for every 20 anions, and up to as many empty ones that are spread over fewer than ten atoms. The optical permittivity is from r²SCAN in VASP.", "check_against_measurements": {"summary": "This method failed its check, against 20 barriers for holes by photoemission on MoS₂ and WS₂ of one or more layers. A change of insulator was 1.31 eV off (root mean square), where 0.5 was allowed and predicting no change gives 1.28. The values were 1.0 eV off, and the worst, one each of TiO₂ and ZnO, 2.5 eV. Three changes of channel on silica were 0.95 eV off, against 0.57. Six conduction edges by internal photoemission were from 0.4 eV too low to 1.4 eV too high. These figures are from before hydrogen was tethered to the anions in the melt. The channel's gap, which the barrier for electrons subtracts, is unchecked, as are the density, the permittivity and the bonds.", "properties": {}}, "known_limit": "Where our DFT code holds a lanthanide's 4f shell in the core, it uses pslibrary's PAW files with an added f projector. That projector was set by agreement with VASP, so a repeat in VASP isn't wholly independent.", "caveats": ["The learned potential treated Dy as Y. DFT has Dy with its 4f shell in the core, so the edges leave out any 4f levels.", "By our own rule, a cell is partly crystallised if its cations' strongest Bragg peak is over half a perfect crystal's. Glassy ones have 0.15 to 0.4 of it, and some lie between.", "The hybrid's gaps of these glasses can miss those of real films by about 2 eV either way. Silica's is 9.9 eV against a measured 8.9 (Afanas'ev and Stesmans, 2000)."], "quench_ps": 13.8, "partly_crystallised": true, "density_g_cm3": 8.416, "optical_permittivity_zz": 3.851, "gap_ev": {"r2scan": 4.011, "hse06": 5.011, "dielectric_dependent_pbe0": 5.833, "dielectric_dependent_pbe0_with_vibrations": 5.639}, "cations": {"Dy": {"anions_around": 6.281, "median_bond_angstrom": 2.275}, "Hf": {"anions_around": 6.0, "median_bond_angstrom": 2.114}}, "largest_force_left_ev_angstrom": 0.048, "structure_from_learned_potential": {"lattice_angstrom": [[11.483, 0.0, 0.0], [0.0, 11.483, 0.0], [0.0, 0.0, 11.483]], "sites_fractional": [["Dy", 0.2472, 0.0027, 0.0798], ["Dy", 0.7484, 0.193, 0.7315], ["O", 0.9594, 0.9051, 0.2504], ["Hf", 0.1589, 0.7541, 0.97], ["O", 0.8225, 0.7136, 0.5271], ["O", 0.6377, 0.475, 0.5176], ["O", 0.5913, 0.8053, 0.2105], ["Dy", 0.7051, 0.7701, 0.3649], ["O", 0.3734, 0.9256, 0.2218], ["Hf", 0.5072, 0.8125, 0.5717], ["Dy", 0.775, 0.3502, 0.4576], ["O", 0.3317, 0.8023, 0.5738], ["Hf", 0.6592, 0.6931, 0.0851], ["Dy", 0.5329, 0.1928, 0.9536], ["Dy", 0.0912, 0.7704, 0.2821], ["Dy", 0.2464, 0.2323, 0.8087], ["O", 0.5423, 0.6538, 0.6659], ["O", 0.1086, 0.351, 0.1154], ["O", 0.2817, 0.6166, 0.0362], ["O", 0.0999, 0.7222, 0.4649], ["O", 0.401, 0.5203, 0.8244], ["Dy", 0.3918, 0.7419, 0.1728], ["Dy", 0.8243, 0.8748, 0.6359], ["O", 0.7559, 0.8306, 0.0063], ["Dy", 0.4566, 0.1369, 0.637], ["O", 0.816, 0.0087, 0.7757], ["O", 0.166, 0.1677, 0.9742], ["Dy", 0.2873, 0.2589, 0.1031], ["Hf", 0.899, 0.039, 0.3473], ["O", 0.3769, 0.308, 0.9414], ["O", 0.8913, 0.2361, 0.6055], ["O", 0.5194, 0.595, 0.165], ["O", 0.1546, 0.5334, 0.6419], ["O", 0.948, 0.0992, 0.9692], ["Dy", 0.551, 0.9791, 0.1567], ["O", 0.7498, 0.6377, 0.2375], ["Dy", 0.2062, 0.5095, 0.2053], ["Dy", 0.8863, 0.5187, 0.1834], ["O", 0.906, 0.0015, 0.5215], ["O", 0.6371, 0.1776, 0.5666], ["O", 0.3414, 0.0769, 0.7708], ["O", 0.6552, 0.3755, 0.2992], ["Dy", 0.732, 0.5878, 0.6429], ["Dy", 0.9973, 0.6481, 0.5965], ["O", 0.6011, 0.5897, 0.9459], ["O", 0.5168, 0.817, 0.9967], ["O", 0.4903, 0.871, 0.7443], ["Dy", 0.2116, 0.5356, 0.8299], ["O", 0.4149, 0.0962, 0.0624], ["O", 0.1218, 0.2647, 0.6411], ["O", 0.1875, 0.9211, 0.9092], ["O", 0.984, 0.8362, 0.9772], ["O", 0.868, 0.3576, 0.0647], ["Dy", 0.0533, 0.2681, 0.2814], ["O", 0.2202, 0.1293, 0.2268], ["Dy", 0.7524, 0.4408, 0.9176], ["Dy", 0.8647, 0.9737, 0.0854], ["O", 0.0433, 0.6146, 0.2009], ["O", 0.8946, 0.3707, 0.3068], ["O", 0.7705, 0.1668, 0.3765], ["Dy", 0.5324, 0.507, 0.3502], ["O", 0.865, 0.5565, 0.7842], ["O", 0.3893, 0.486, 0.494], ["Dy", 0.2731, 0.6442, 0.4942], ["O", 0.6818, 0.0812, 0.0565], ["O", 0.7387, 0.7658, 0.7794], ["O", 0.1968, 0.8219, 0.1274], ["O", 0.056, 0.6303, 0.9047], ["O", 0.3255, 0.1823, 0.4929], ["Dy", 0.3518, 0.0613, 0.3582], ["Dy", 0.4633, 0.4723, 0.0211], ["Dy", 0.6471, 0.9223, 0.8639], ["Hf", 0.6383, 0.0574, 0.436], ["O", 0.8898, 0.483, 0.5635], ["O", 0.4697, 0.9902, 0.5053], ["O", 0.914, 0.1378, 0.1997], ["O", 0.7386, 0.9575, 0.3136], ["O", 0.5919, 0.1056, 0.8003], ["O", 0.2772, 0.6621, 0.3048], ["O", 0.8797, 0.2976, 0.8432], ["O", 0.6202, 0.3426, 0.0291], ["O", 0.1089, 0.0178, 0.6868], ["Dy", 0.4976, 0.4532, 0.6659], ["Dy", 0.7438, 0.2549, 0.1841], ["Dy", 0.2777, 0.9064, 0.7348], ["Hf", 0.0271, 0.1264, 0.578], ["O", 0.0531, 0.1267, 0.4098], ["O", 0.1048, 0.3692, 0.8606], ["O", 0.9716, 0.7917, 0.735], ["O", 0.6648, 0.8972, 0.5276], ["O", 0.8166, 0.6031, 0.0172], ["O", 0.5328, 0.102, 0.305], ["Dy", 0.254, 0.3488, 0.522], ["Dy", 0.9775, 0.387, 0.704], ["O", 0.3684, 0.4086, 0.1805], ["O", 0.1659, 0.3994, 0.3607], ["Dy", 0.0075, 0.9735, 0.8418], ["Hf", 0.0046, 0.2691, 0.979], ["Dy", 0.4702, 0.6989, 0.8423], ["Hf", 0.8833, 0.7085, 0.8864], ["O", 0.2708, 0.7292, 0.8269], ["O", 0.6607, 0.3834, 0.7536], ["O", 0.3759, 0.31, 0.6818], ["O", 0.5347, 0.7058, 0.4298]]}, "structure_after_r2scan": {"lattice_angstrom": [[11.32, 0.302, -0.273], [0.302, 11.568, 0.127], [-0.273, 0.127, 11.545]], "sites_fractional": [["Dy", 0.2544, 0.0068, 0.0717], ["Dy", 0.7428, 0.1865, 0.7362], ["O", 0.9554, 0.9107, 0.2492], ["Hf", 0.164, 0.7481, 0.9681], ["O", 0.8227, 0.716, 0.5213], ["O", 0.64, 0.4602, 0.5345], ["O", 0.5829, 0.8073, 0.2119], ["Dy", 0.7044, 0.7736, 0.3614], ["O", 0.3778, 0.9336, 0.2167], ["Hf", 0.5065, 0.814, 0.5705], ["Dy", 0.7809, 0.3511, 0.4541], ["O", 0.3285, 0.8066, 0.5664], ["Hf", 0.658, 0.7028, 0.0839], ["Dy", 0.545, 0.2097, 0.9507], ["Dy", 0.0942, 0.7737, 0.2692], ["Dy", 0.2506, 0.2345, 0.8132], ["O", 0.5422, 0.6488, 0.6672], ["O", 0.1173, 0.3536, 0.1154], ["O", 0.2884, 0.615, 0.0385], ["O", 0.1017, 0.7154, 0.449], ["O", 0.4079, 0.5185, 0.8238], ["Dy", 0.3965, 0.7482, 0.173], ["Dy", 0.831, 0.8736, 0.6362], ["O", 0.7246, 0.8646, 0.0321], ["Dy", 0.4506, 0.1304, 0.6384], ["O", 0.8142, 0.0012, 0.7806], ["O", 0.1751, 0.1718, 0.9753], ["Dy", 0.3029, 0.2599, 0.1099], ["Hf", 0.8945, 0.0424, 0.3482], ["O", 0.3731, 0.321, 0.9476], ["O", 0.8826, 0.2371, 0.6093], ["O", 0.5287, 0.5982, 0.1708], ["O", 0.1646, 0.5273, 0.6358], ["O", 0.9592, 0.1015, 0.9768], ["Dy", 0.5606, 0.9889, 0.1615], ["O", 0.7673, 0.6522, 0.2321], ["Dy", 0.2126, 0.5076, 0.2092], ["Dy", 0.8967, 0.5249, 0.1772], ["O", 0.8947, 0.0085, 0.5228], ["O", 0.6313, 0.1682, 0.5731], ["O", 0.3267, 0.0724, 0.7604], ["O", 0.6523, 0.3839, 0.306], ["Dy", 0.73, 0.5945, 0.6261], ["Dy", 0.0016, 0.6393, 0.5754], ["O", 0.6025, 0.5894, 0.9514], ["O", 0.5026, 0.8031, 0.9942], ["O", 0.486, 0.8674, 0.7402], ["Dy", 0.2173, 0.5291, 0.8239], ["O", 0.4232, 0.1023, 0.0523], ["O", 0.1192, 0.2584, 0.6436], ["O", 0.1893, 0.9161, 0.9076], ["O", 0.9774, 0.8275, 0.9634], ["O", 0.8747, 0.3651, 0.0612], ["Dy", 0.0602, 0.2626, 0.2767], ["O", 0.218, 0.1313, 0.2199], ["Dy", 0.7473, 0.4415, 0.9206], ["Dy", 0.8575, 0.9907, 0.0868], ["O", 0.0504, 0.6218, 0.1876], ["O", 0.8948, 0.3713, 0.3011], ["O", 0.7626, 0.1698, 0.376], ["Dy", 0.5185, 0.5038, 0.3495], ["O", 0.8519, 0.541, 0.7803], ["O", 0.3877, 0.4789, 0.4981], ["Dy", 0.2808, 0.6448, 0.4938], ["O", 0.6862, 0.1102, 0.0751], ["O", 0.7444, 0.7697, 0.7809], ["O", 0.2007, 0.8248, 0.1222], ["O", 0.0656, 0.6193, 0.906], ["O", 0.3241, 0.1871, 0.4875], ["Dy", 0.3447, 0.0561, 0.3607], ["Dy", 0.4646, 0.4815, 0.0306], ["Dy", 0.6403, 0.9173, 0.8588], ["Hf", 0.6363, 0.0596, 0.4392], ["O", 0.8922, 0.4832, 0.5554], ["O", 0.4658, 0.9881, 0.508], ["O", 0.9124, 0.143, 0.2046], ["O", 0.7311, 0.9622, 0.3134], ["O", 0.5873, 0.0991, 0.8071], ["O", 0.29, 0.657, 0.3051], ["O", 0.8806, 0.2929, 0.843], ["O", 0.6234, 0.3544, 0.0412], ["O", 0.0924, 0.0034, 0.6861], ["Dy", 0.4999, 0.4438, 0.6727], ["Dy", 0.7468, 0.2704, 0.1862], ["Dy", 0.2692, 0.9029, 0.7309], ["Hf", 0.0217, 0.1265, 0.5796], ["O", 0.0506, 0.1242, 0.4136], ["O", 0.1035, 0.3704, 0.8581], ["O", 0.9765, 0.7628, 0.7198], ["O", 0.6643, 0.895, 0.5282], ["O", 0.82, 0.6144, 0.0099], ["O", 0.5192, 0.1036, 0.3106], ["Dy", 0.2481, 0.3518, 0.5265], ["Dy", 0.9705, 0.3819, 0.7058], ["O", 0.3827, 0.4088, 0.1937], ["O", 0.1622, 0.3991, 0.3567], ["Dy", 0.0043, 0.9764, 0.8504], ["Hf", 0.0118, 0.273, 0.9778], ["Dy", 0.4688, 0.6938, 0.8382], ["Hf", 0.8964, 0.6909, 0.8715], ["O", 0.2655, 0.7229, 0.8219], ["O", 0.6352, 0.3442, 0.7917], ["O", 0.3752, 0.3061, 0.6871], ["O", 0.5438, 0.702, 0.4368]]}, "run_times": ["r²SCAN and HSE06 on the channel in our DFT code, 2 runs (3 to 12 atoms): 24 to 45 s each on 16 vCPUs (AMD EPYC, Intel Xeon).", "melt, quench and vibrations of the glass with PET-MAD, 6 runs (104 atoms): 1,430 to 1,929 s each on 4 vCPUs (AMD EPYC).", "r²SCAN relaxation of the glass in our DFT code, 6 runs (104 atoms): 166 to 786 s each on 16 vCPUs (AMD EPYC, Intel Xeon).", "levels of the glass in our DFT code, once with HSE06 and twice with dielectric-dependent PBE0, 6 runs (104 atoms): 301 to 602 s each on 16 vCPUs (AMD EPYC, Intel Xeon).", "melt and quench of the film with PET-MAD, 16 runs (129 atoms): 1,291 to 2,322 s each on 4 vCPUs (AMD EPYC, Intel Xeon).", "relaxation of the sheet on the film with PET-MAD and D3, 16 runs (165 atoms): 507 to 794 s each on 4 vCPUs (AMD EPYC).", "r²SCAN+rVV10 relaxation of the stack in our DFT code, 16 runs (165 atoms): 110 to 261 s each on 16 vCPUs (AMD EPYC, Intel Xeon)."]}